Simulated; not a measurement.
{"formula": "Li5In4", "space_group": "P-3m1", "property": "electric field gradients and quadrupole couplings", "method": {"name": "r²SCAN", "program": "dft", "known_error": "In our tests on 74 crystals, 83 quadrupole couplings of various elements lay typically 10% from the measured ones, and within 25% four times in five, though small ones can be far off."}, "notes": ["The gradients are for atoms at rest. Vzz is the tensor's principal value of largest size. A coupling is the size of eQVzz/h, for the isotope's tabulated quadrupole moment Q (Stone, IAEA, INDC(NDS)-0833, 2021). A site's number counts its element's sites in the structure's order.", "Spin–orbit coupling is left out, which can move the gradients at and beside In. In our tests it moved some heavy elements' by next to nothing, and Bi's in Bi₂Se₃ by over half."], "caution": "Some of these results are doubtful; see the notes after them.", "structure": {"cell": {"a": 4.765, "c": 8.831}, "sites": [["Li", "1a", 0, 0, 0], ["Li", "2d", "1/3", "2/3", 0.1202], ["Li", "2d", "1/3", "2/3", 0.4514], ["In", "2c", 0, 0, 0.3321], ["In", "2d", "1/3", "2/3", 0.7915]], "relaxed_in": "r²SCAN", "starting_structure": "a calculated one from the Materials Project"}, "values": {"sites": {"Li1": {"Vzz_1e21_V_per_m2": -0.01}, "Li2": {"Vzz_1e21_V_per_m2": -0.02}, "Li3": {"Vzz_1e21_V_per_m2": -0.01}, "In1": {"Vzz_1e21_V_per_m2": 3.36, "asymmetry": 0.0, "Vzz_axis": "along c (along its bonds to In and Li)", "isotope": "115In", "quadrupole_coupling_size_MHz": 62.7, "highest_NQR_line_MHz": 10.4}, "In2": {"Vzz_1e21_V_per_m2": -2.14, "asymmetry": 0.0, "Vzz_axis": "along c (towards a neighbouring Li)", "isotope": "115In", "quadrupole_coupling_size_MHz": 39.9, "highest_NQR_line_MHz": 6.65}}}, "ground_state": {"method": "r²SCAN", "program": "dft", "energy_above_hull_meV_per_atom": 0, "magnetic_order": "none"}, "notes_on_the_results": {"notes": ["By Löwdin's projections, In1's p orbital along the axis of Vzz holds 0.83 electrons, and the two across it 0.88 each on average; In2's p orbital along the axis of Vzz holds 1.04 electrons, and the two across it 0.86 each on average. These counts move charge from anions to cations, so they compare only between sites with like neighbours, and to about 0.03 electron. In our tests an imbalance of under 0.2 electron followed the gradient poorly.", "At Li1, Li2 and Li3, a coarser mesh of k-points may change the gradient by up to a quarter, or by 0.04 × 10²¹ V/m² where it is small.", "At Li1 the asymmetry comes out as 0.00, and 7Li's coupling and highest NQR line as 0.0065 and 0.0032 MHz. Only Vzz is given as a value, and it shows only that the gradient is near zero, since in a metal so small a one may be mostly the k-mesh's noise.", "At Li2 the asymmetry comes out as 0.00, and 7Li's coupling and highest NQR line as 0.02 and 0.01 MHz. Only Vzz is given as a value, and it shows only that the gradient is near zero, since in a metal so small a one may be mostly the k-mesh's noise.", "At Li3 the asymmetry comes out as 0.00, and 7Li's coupling and highest NQR line as 0.013 and 0.006 MHz. Only Vzz is given as a value, and it shows only that the gradient is near zero, since in a metal so small a one may be mostly the k-mesh's noise."]}, "run_times": {"this_property": ["r²SCAN single point with electric field gradients, 2 runs (9 atoms): 7 s (1,536 k-points) and 13 s (2,890 k-points) on 16 vCPUs (AMD EPYC).", "r²SCAN single point (9 atoms, 576 k-points): 13 s on 4 vCPUs (AMD EPYC).", "Together these used 6.2 vCPU-minutes."]}}